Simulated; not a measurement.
{"formula": "K2PbP4O12", "space_group": "I-4", "property": "Seebeck coefficient against doping and temperature", "of": {"carriers": "holes"}, "method": {"name": "Boltzmann equation at a constant relaxation time, on HSE06's bands with spin–orbit coupling, as our own script fitted them to its levels and r²SCAN's", "program": "The DFT code and BoltzTraP2 26.3.1", "known_error": "In our only tests with gaps over 1 eV in r²SCAN, on three oxides and TiCoSb, whose gaps reach 2.2 eV, it fell short of all 14 measured coefficients, typically by a third."}, "notes": ["BoltzTraP2 interpolated the bands from 86 k-points that symmetry leaves distinct, and misses further points near the edges by about 2 meV.", "Each mass is that of one parabolic band with as many holes and the same conductivity or Seebeck coefficient.", "The values without an axis are for grains of all orientations side by side.", "While one sign of carrier conducts, the coefficient depends on how the relaxation time changes with energy, and not on its length. The second set of values has scattering in proportion to the density of states, which in doped crystals missed measurements by more, nearly always falling short, and sometimes had the wrong sign.", "The highest power factor is sought among the dopings of 10¹⁷ to 10²¹ per cm³ that give the coefficient the carriers' own sign, and leave the Fermi level within 0.5 eV of the gap.", "Doping only moves the Fermi level in the static crystal's bands, which is crude at 10²¹ per cm³. Phonon drag and polarons are left out, and whether the crystal can be so doped or so heated isn't calculated.", "The remaining notes are on the crystal's structure and ground state.", "The gap in r²SCAN is typically 20 to 30% too narrow, by our tests.", "With spin–orbit coupling a gap in r²SCAN is usually too narrow, so it needn't be nearer the real one than the gap without."], "caution": "The crystal's structure or ground state is in some doubt; see the notes after the results.", "structure": {"cell": {"a": 7.423, "c": 10.276}, "sites": [["K", "4e", 0, 0, 0.1729], ["Pb", "2c", 0, 0.5, 0.25], ["P", "8g", 0.1577, 0.2214, 0.5351], ["O", "8g", 0.0557, 0.8019, 0.562], ["O", "8g", 0.1105, 0.6959, 0.0381], ["O", "8g", 0.1919, 0.7578, 0.3348]], "relaxed_in": "r²SCAN", "starting_structure": "a calculated one from the Materials Cloud three-dimensional crystals database, as copied in the data set Massive Atomic Diversity"}, "values": {"net_doping_per_cm3": [1e+18, 1e+19, 1e+20, 1e+21], "seebeck_coefficient_microvolt_per_K": {"300 K": [547, 350, 168, 55], "600 K": [648, 451, 258, 100], "900 K": [702, 504, 308, 126]}, "seebeck_coefficient_with_scattering_by_density_of_states_microvolt_per_K": {"300 K": [486, 290, 113, -6], "600 K": [578, 380, 188, 35], "900 K": [639, 441, 246, 80]}, "seebeck_coefficient_by_axis_microvolt_per_K": {"a": {"300 K": [546, 349, 166, 48], "600 K": [642, 444, 251, 88], "900 K": [693, 494, 298, 114]}, "c": {"300 K": [549, 352, 171, 65], "600 K": [658, 460, 268, 114], "900 K": [715, 517, 321, 140]}}, "conductivity_over_relaxation_time_1e18_per_ohm_m_s": {"300 K": [0.017, 0.17, 1.6, 11], "600 K": [0.013, 0.13, 1.2, 9.0], "900 K": [0.0099, 0.099, 0.96, 7.4]}, "conductivity_over_relaxation_time_by_axis_1e18_per_ohm_m_s": {"a": {"300 K": [0.015, 0.15, 1.4, 9.1], "600 K": [0.012, 0.11, 1.1, 7.4], "900 K": [0.0084, 0.084, 0.81, 5.9]}, "c": {"300 K": [0.02, 0.2, 1.9, 14], "600 K": [0.016, 0.16, 1.6, 12], "900 K": [0.013, 0.13, 1.3, 10]}}, "fermi_level_below_the_valence_band_top_eV": {"300 K": [-0.1, -0.04, 0.03, 0.18], "600 K": [-0.27, -0.15, -0.02, 0.15], "900 K": [-0.46, -0.28, -0.1, 0.12]}, "conductivity_mass_in_electron_masses": {"300 K": [1.7, 1.7, 1.8, 2.6], "600 K": [2.2, 2.2, 2.3, 3.1], "900 K": [2.8, 2.9, 2.9, 3.8]}, "seebeck_mass_in_electron_masses": {"300 K": [1.5, 1.5, 1.6, 1.9], "600 K": [1.7, 1.7, 1.7, 1.8], "900 K": [1.7, 1.7, 1.7, 1.6]}, "highest_power_factor_over_relaxation_time_1e10_W_per_m_K2_s": {"300 K": 4.6, "600 K": 11, "900 K": 13}, "doping_at_that_power_factor_per_cm3": {"300 K": 2e+20, "600 K": 4e+20, "900 K": 5e+20}, "seebeck_coefficient_at_that_power_factor_microvolt_per_K": {"300 K": 137, "600 K": 159, "900 K": 178}, "gap_of_these_bands_eV": 5.64}, "ground_state": {"method": "r²SCAN", "program": "dft", "energy_above_hull_meV_per_atom": 0, "magnetic_order": "none"}, "notes_on_the_results": {"notes": ["The bands are r²SCAN's, corrected by a fit to HSE06's own levels at 35 k-points. Near the edges the fit misses a point that is left out of it by about 1 meV, on average.", "The bands have a gap of 5.64 eV, against a gap of 4.80 eV in r²SCAN with spin–orbit coupling.", "Within 0.3 eV of their top, the valence bands have maxima at the zone-boundary point k = (0, 0, 1) (one valley). Here k is in the reciprocal axes of the conventional cell. Valleys with a barrier of under 15 meV between them count as one.", "The remaining notes are on the crystal's structure and ground state.", "Learned potentials relaxed some other structures of this formula and put them higher, and DFT didn't calculate them, so one may still be lower."]}, "run_times": {"this_property": ["r²SCAN+SOC single point with band energies, 4 runs (19 atoms, 3×3×3 k-mesh): from 7 s (bands at 5 k-points) to 39 s (bands at 86 k-points) on 16 vCPUs, summing to 87 s.", "Gaussian-process model of a hybrid's correction to the bands, 3 runs: 2 s each on 4 vCPUs (AMD EPYC), summing to 6 s.", "HSE06+SOC single point with band energies, 2 runs (19 atoms, 16 k-points, light settings): 2.0 min (bands at 12 k-points) and 3.5 min (bands at 18 k-points) on 16 vCPUs (AMD EPYC).", "BoltzTraP2, band interpolation and Boltzmann transport (19 atoms, 4 bands, 86 irreducible k-points): 5 s on 4 vCPUs (AMD EPYC).", "BoltzTraP2, band interpolation and search for valleys (19 atoms, 4 bands, 86 irreducible k-points): 4 s on 4 vCPUs (AMD EPYC).", "Together these used 1.9 vCPU-hours."]}}